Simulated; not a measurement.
{"formula": "KCuTiSeS2", "space_group": "P2_1/m", "property": "orbital make-up of the electronic states", "method": {"name": "r²SCAN, with Löwdin's projections of the states", "program": "our DFT code", "known_error": "In our tests on 61 crystals, our DFT code and VASP agreed within 0.05 eV on a centre and 1 point on a share nine times in ten, but another choice of orbitals often changes a share by 10 to 60% of itself, and typically moves a centre by 0.1 eV, or by 0.3 for an early metal's d and 0.7 for a metal's p."}, "notes": ["Our DFT code projects the states on free atoms' orbitals, made orthogonal by Löwdin's method, and our own script averages over energy, so counts and shares are approximate.", "A shell's centre is the mean energy of the middle 80% of its filled states, over all its element's atoms, and its marks are the means around their 10% and 90% points. Its count includes its share of the bonds, so a formally empty shell has one too.", "Energies are from the Fermi level, and states are counted down to −12 eV, or −17 for K 3p, Ti 3d, Se 4p and S 3p. A shell may have gaps between its marks, so its centre is a mean and needn't be a level. Weight in a distant band can pull a mark far out, and the centre too.", "Densities of states are of both spins, and are converged to about 5%, except beside narrow peaks and in dips. Those at the Fermi level are averaged over about 0.1 eV, so beside a steep edge they take in its tail.", "The empty d shell of K isn't projected on, though those of Ca, Sr and Ba are. So the other atoms' figures take in part of that weight, and can read up to about a fifth higher than they would beside one of those three.", "The rest of the states lies in shells that aren't named, such as most elements' outer s, or in no orbital, as between the atoms. Most metals' empty p shells aren't projected on, so their neighbours' counts and shares take in part of that weight.", "These states are calculated without spin–orbit coupling, which would split Se 4p.", "The remaining notes are on the crystal's structure and ground state.", "r²SCAN puts Cu's and Ag's filled d levels too high, so such a compound's gap is typically 0.6 to 1.1 eV too narrow, and can close."], "structure": {"cell": {"a": 8.21, "b": 3.656, "c": 9.285, "beta": 112.53}, "sites": [["K", "2e", 0.2263, 0.25, 0.244], ["Cu", "2e", 0.0809, 0.25, 0.6044], ["Ti", "2e", 0.6831, 0.25, 0.1577], ["Se", "2e", 0.754, 0.25, 0.4468], ["S", "2e", 0.1222, 0.25, 0.858], ["S", "2e", 0.5334, 0.25, 0.8683]], "relaxed_in": "r²SCAN", "starting_structure": "a calculated one from the Open Quantum Materials Database"}, "values": {"filled_shells": {"K 3p": {"electrons_per_atom": 6.0, "centre_eV": -14.5, "lower_mark_eV": -14.7, "upper_mark_eV": -14.0}, "Cu 3d": {"electrons_per_atom": 9.7, "centre_eV": -2.88, "lower_mark_eV": -4.4, "upper_mark_eV": -1.4}, "Ti 3d": {"electrons_per_atom": 2.6, "centre_eV": -3.46, "lower_mark_eV": null, "upper_mark_eV": -1.2}, "Se 4p": {"electrons_per_atom": 4.8, "centre_eV": -3.47, "lower_mark_eV": -5.5, "upper_mark_eV": -1.0}, "S 3p": {"electrons_per_atom": 4.8, "centre_eV": -3.57, "lower_mark_eV": -5.2, "upper_mark_eV": -1.6}}, "states_at_the_fermi_level_per_eV_per_atom": 0.078, "mean_states_per_eV_per_atom_in_ranges_from_the_fermi_level": {"−1.5 to 0 eV": 0.39, "−0.3 to 0 eV": 0.089, "0 to 0.3 eV": 0.17, "0 to 1.5 eV": 0.67}, "shares_at_the_fermi_level_percent": {"Ti 3d": 60, "Se 4p": 17, "Cu 3d": 10, "S 3p": 7, "the rest": 6}, "states_at_the_fermi_level_per_eV_per_atom_of_its_element": {"Cu 3d": 0.048, "Ti 3d": 0.28, "Se 4p": 0.078, "S 3p": 0.017}}, "ground_state": {"method": "r²SCAN", "program": "our DFT code", "energy_above_hull_meV_per_atom": 1, "magnetic_order": "none"}, "notes_on_the_results": {"notes": ["Part of Ti 3d lies far down, among the s bands, which pull its lower mark down to −7.9 eV, so that isn't given as a value.", "Within 1.5 eV of the Fermi level the density of states, per eV and atom and averaged over about 0.1 eV, is highest (1.70) at +1.00 eV. It stays above half of that from +0.83 to +1.23 eV. Within 1.5 eV of the Fermi level it is lowest (0.005) at the upper end of that range."]}, "run_times": {"this_property": ["Our DFT code, r²SCAN single point with density of states (12 atoms, 200 k-points, 1,296-point k-mesh for the density of states): 1.8 min on 16 vCPUs (Intel Xeon)."]}}